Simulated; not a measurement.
{"formula": "AgVTe4", "space_group": "C2/m", "property": "Bader charges", "method": {"name": "r²SCAN+rVV10, with Bader's analysis of the density", "program": "our DFT code", "known_error": "In our tests on over 100 crystals, our DFT code's and VASP's mean charges of an element differed by 0.01 e in the median, and by about 0.3 e at most, in perchlorates, where our DFT code's match a calculation with all the electrons."}, "notes": ["Sites are numbered by element in the order of the structure's list, and are given only where an element's atoms differ by 0.05 e or more.", "A Bader charge is not an oxidation state: in a salt it's usually smaller, and in an alloy it also counts how the atoms share the space.", "Our own script averages the atoms' charges, and gives any maximum of the density on a bond between two like atoms of a non-metal or metalloid to those atoms.", "Electrons between the atoms, as in an electride, count as an atom's unless the density has a maximum there.", "The values leave out spin–orbit coupling.", "The remaining notes are on the crystal's structure and ground state.", "r²SCAN+rVV10 can give a metal moments that are too large, or that the real one lacks, and can choose the wrong order."], "values": {"mean_charges_e": {"Ag": 0.12, "V": 1.15, "Te": -0.32}, "charges_of_unlike_sites_e": {"Te1": -0.5, "Te2": -0.14}, "mean_basin_volumes_Å3": {"Ag": 21.4, "V": 12.3, "Te": 33.0}}, "structure": {"cell": {"a": 13.396, "b": 3.907, "c": 7.731, "beta": 125.1}, "sites": [["Ag", "2a", 0, 0, 0], ["V", "2d", 0, 0.5, 0.5], ["Te", "4i", 0.116, 0, 0.8068], ["Te", "4i", 0.3476, 0, 0.6291]], "relaxed_in": "r²SCAN+rVV10", "starting_structure": "a calculated one from the Alexandria database"}, "ground_state": {"method": "r²SCAN+rVV10", "program": "our DFT code", "energy_above_hull_meV_per_atom": 82, "magnetic_order": "antiferromagnetic"}, "run_times": {"this_property": ["Our DFT code, r²SCAN+rVV10 single point with Bader charges (12 atoms, 320 k-points, spin-polarised): 40 s on 16 vCPUs (AMD EPYC)."]}}